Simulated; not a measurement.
{"formula": "Li3Cu4CrO8", "space_group": "C2/m", "property": "plasma frequency and Fermi velocity", "method": {"name": "r²SCAN+U (U = 3 eV on Cu and 1 eV on Cr)", "program": "The DFT code and BoltzTraP2 26.3.1", "known_error": "In our tests on 28 metals, its plasma frequencies missed the measured ones by 13% in the median and were mostly too high, most of all in the magnets Fe and FeSn, at 1.7 and 2.6 times the measured."}, "notes": ["BoltzTraP2 interpolated the bands from 1078 irreducible k-points. The sums over the Fermi surface are at 300 K, without spin–orbit coupling. The plasma frequency is Drude's, unscreened. All electrons are taken to have one mean free path λ, which isn't calculated. Correlations that make electrons heavier are left out.", "These figures depend on the U, and this method can leave a real Mott insulator metallic.", "These are the figures of the magnetic order that is given, and can change much with that order.", "The remaining notes are on the crystal's structure and ground state.", "r²SCAN+U can choose the wrong magnetic order, or give one to a crystal that really has none."], "caution": "The crystal's structure or ground state is in some doubt; see the notes after the results.", "structure": {"cell": {"a": 10.636, "b": 5.666, "c": 5.583, "beta": 119.7}, "sites": [["Li", "2a", 0, 0, 0], ["Li", "4f", 0.25, 0.25, 0.5], ["Cu", "2b", 0, 0.5, 0], ["Cu", "2c", 0, 0, 0.5], ["Cu", "4e", 0.25, 0.25, 0], ["Cr", "2d", 0, 0.5, 0.5], ["O", "4i", 0.2095, 0, 0.739], ["O", "4i", 0.2906, 0, 0.2643], ["O", "8j", 0.0227, 0.2681, 0.2675]], "relaxed_in": "r²SCAN+U (U = 3 eV on Cu and 1 eV on Cr)", "starting_structure": "a calculated one from the Alexandria database"}, "values": {"plasma_frequency_eV": 2.15, "rms_fermi_velocity_1e5_m_per_s": 2.75, "resistivity_times_mean_free_path_1e-16_ohm_m2": 33.7, "lowest_plasma_frequency_eV": 0.96, "highest_plasma_frequency_eV": 2.86, "resistivity_times_mean_free_path_along_best_axis_1e-16_ohm_m2": 20.9, "resistivity_times_mean_free_path_along_worst_axis_1e-16_ohm_m2": 105, "spin_polarisation_of_current_percent": 100}, "ground_state": {"method": "r²SCAN+U", "program": "dft", "energy_above_hull_meV_per_atom": 92, "magnetic_order": "ferrimagnetic", "kind_of_order_is_decided_in_this_method": false}, "notes_on_the_results": {"notes": ["The plasma frequency is 2.86 eV along b, 2.19 at 11° from c and 0.96 at 11° from the normal to the bc plane, with a root mean square of 2.15.", "The resistivity times λ is 20.9 × 10⁻¹⁶ Ω m² along b, 31.6 at 15° from c and 105 at 15° from the normal to the bc plane, with a harmonic mean of 33.7.", "The mean plasma frequency is 2.15 eV for the majority spin and 0.00 eV for the minority spin, which add in squares. In these sums the two spins have 0.21 and 0.00 states per eV and atom. With one relaxation time, the current's spin polarisation is 100%, in favour of the majority spin.", "The remaining notes are on the crystal's structure and ground state.", "The magnetic order is undecided, since the lowest states are too close to rank with confidence.", "The crystal comes out as a metal with its U, which suits insulators: a U favours moments, and an order of charges or orbitals that would open a gap can be missed."]}, "run_times": {"this_property": ["r²SCAN+U single point with band energies, 6 runs (16 atoms, 700 k-points, spin-polarised): from 54 s (bands at 539 k-points) to 2.0 min (bands at 165 k-points) on 16 vCPUs (Intel Xeon), summing to 7.1 min.", "BoltzTraP2, band interpolation and Boltzmann transport, 3 runs (16 atoms, 6 bands): from 3 s (165 irreducible k-points) to 7 s (1,078 irreducible k-points) on 4 vCPUs (AMD EPYC), summing to 14 s.", "Together these used 1.9 vCPU-hours."]}}